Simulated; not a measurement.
{"material": "amorphous SiO₂/largely crystalline HfO₂ with an oxide layer of 75% Nb and 25% Zr", "family": "dipole layers between amorphous silica and largely crystalline hafnia", "design": {"dopant": "Nb", "codopant": "Zr", "share": 25}, "added_cations_1e14_per_cm2": {"Nb": 5.44, "Zr": 1.81}, "method": "Learned potentials made this structure. NEP89 quenched the two films, and PET-MAD relaxed them, and then, with every mass set to 25 u, melted the middle of the stack at 5000 K, held it at 3200 K for 4.5 ps, cooled it to 1400 K in 9 ps and then to 100 K, and relaxed it. r²SCAN at 500 eV (PAW, Γ point, dipole correction) then relaxed it for up to 12 steps, towards 0.12 eV/Å. Atoms tagged 0 stayed where the potentials put them, and those tagged 2 moved as one body. The undoped stacks' and crystalline oxides' values were calculated beforehand in the DFT code, with the same PAW files. A threshold shift is the vacuum step of a blank, which is the same stack with a layer of HfO₂, less this stack's.", "check_against_measurements": "This method missed its check: for six elements, differences between mean shifts were 0.32 V off, where 0.25 was allowed and predicting no change gives 0.44. That supports a large change's direction, and not its size. The other quantities are unchecked. No measured shift was compared for Nb. No measured shift was compared for Zr.", "limits": "There is no silicon channel, gate metal or fixed charge, and the layer was put at the interface by hand. The potentials have no explicit long-range electrostatics. PET-MAD's energies favour large dipoles more than r²SCAN's do, so it probably exaggerates differences between layers. The slab's free faces can set its gap. The melt's height is fixed by an assumed volume for each oxide, which the added thickness mostly repeats.", "note": "This is one small glass. Its step scatters from glass to glass by 0.6 to 1.2 V, depending on the layer, so only the mean of many is a prediction. A state's shares are as the DFT code divides it among the atoms, and another division would give other shares.", "zero_of_the_shifts": "The blank only adds HfO₂ to HfO₂, which should shift nothing, yet its vacuum step lies 0.26 ± 0.05 V from that of the stack with no layer, for an unknown cause. So the zero of these shifts is unsure by about that much, and those from the blank were mostly more negative than the measured ones. This layer's mean shift is negative from the blank and positive from the stack with no layer, so the calculation doesn't show which way it moves a threshold.", "threshold_shift_of_all_cells_V": {"mean": -0.156, "standard_error": 0.06, "cells": 126, "mean_from_the_stack_with_no_layer": 0.112}, "r2SCAN": {"vacuum_step_hafnia_less_silica_eV": -0.939, "slab_gap_eV": 2.536, "highest_filled_state_shares": {"O": 0.95, "Si": 0.0, "Hf": 0.05, "Nb": 0.0, "Zr": 0.0}, "lowest_empty_state_shares": {"O": 0.32, "Si": 0.01, "Hf": 0.02, "Nb": 0.64, "Zr": 0.01}, "threshold_shift_V": -0.679, "largest_force_left_eV_per_angstrom": 0.231, "dopants": {"Nb": {"effective_coordination_number": 4.57, "oxygen_bond_angstrom": 1.914, "share_of_its_oxygens_on_Si": 0.2, "share_of_its_oxygens_on_Hf": 0.52}, "Zr": {"effective_coordination_number": 5.44, "oxygen_bond_angstrom": 2.082, "share_of_its_oxygens_on_Si": 0.25, "share_of_its_oxygens_on_Hf": 0.33}}, "Si_O_Si_bridges": 44, "oxygens_on_one_Si": 8, "O_O_bonds": 0}, "structure_from_the_learned_potentials": {"cell_angstrom": [10.5, 10.5, 30.0], "elements": "O O O O Si O Si O O O O O Si O O Si Si Si O Si Si O O O Si O Si O O Si O O O Si O O O O O Si Si O O Si O O O O O Si Si O O O O O O Si Si O Si O O O Si Si O O Si O O Si O O Hf Hf O O O O O O O O O Hf Hf O Hf O Hf Hf Hf Hf O O Hf O Hf O O O O O O O O Hf Hf O Hf Hf Hf O O O Hf O O O O O O Hf O Hf O O O O O O Hf Hf O O O Hf O O O O Hf Hf O Nb Nb O O O Nb O O Zr O Nb O O O O O O O O O Nb Zr O O Nb O", "tags": "101100001101111010111001000011101101111100010001011101000000111001010010112112121122211212111222212212111212222211222221211211111212212111122212111111111111111111111111111", "positions_angstrom": [[2.208, 6.461, 15.294], [8.443, 6.073, 8.016], [7.308, 2.212, 14.019], [3.629, 7.154, 10.998], [9.724, 2.888, 8.497], [2.887, 0.908, 8.202], [4.263, 3.494, 7.17], [10.034, 6.24, 6.006], [9.492, 8.436, 12.242], [1.145, 9.524, 13.134], [4.219, 4.968, 6.503], [9.528, 6.405, 10.645], [3.532, 1.783, 9.438], [4.913, 5.075, 10.159], [0.57, 6.34, 12.828], [7.697, 0.242, 6.027], [0.111, 9.56, 11.88], [8.454, 5.959, 6.383], [6.191, 1.167, 11.952], [1.924, 3.678, 11.185], [6.204, 5.14, 11.116], [3.634, 6.554, 8.364], [2.22, 6.694, 6.2], [10.035, 0.567, 11.787], [1.938, 1.7, 7.115], [7.77, 4.581, 5.793], [6.352, 8.117, 6.287], [4.83, 7.526, 6.142], [7.506, 4.948, 10.168], [5.659, 10.496, 10.976], [8.429, 2.687, 11.82], [3.028, 2.708, 6.414], [8.911, 8.78, 9.141], [8.871, 5.487, 9.479], [8.655, 2.882, 7.31], [9.352, 1.81, 9.625], [8.52, 6.159, 13.238], [2.668, 2.309, 10.71], [0.721, 9.169, 10.392], [9.729, 2.027, 11.181], [7.491, 9.409, 8.67], [9.236, 10.458, 5.584], [0.541, 7.594, 8.101], [0.972, 10.152, 14.646], [6.641, 9.567, 5.555], [3.904, 3.24, 8.762], [10.012, 4.357, 9.132], [6.815, 9.905, 10.032], [6.643, 8.289, 7.87], [3.569, 5.943, 9.896], [6.979, 2.479, 12.494], [10.226, 4.605, 14.686], [7.672, 0.173, 7.661], [6.086, 6.623, 11.818], [0.144, 10.117, 7.868], [0.609, 8.67, 5.7], [5.844, 3.1, 6.999], [0.024, 8.908, 8.949], [0.727, 7.261, 6.5], [7.322, 1.73, 5.475], [9.621, 6.819, 12.217], [0.393, 3.147, 11.365], [2.279, 4.96, 10.219], [1.306, 0.767, 5.943], [0.179, 10.134, 6.238], [4.788, 7.626, 12.065], [0.671, 2.4, 7.916], [2.413, 7.062, 18.727], [3.73, 6.478, 6.767], [7.495, 7.1, 5.741], [4.606, 0.743, 10.007], [7.357, 3.101, 6.381], [3.189, 8.29, 16.853], [10.247, 1.996, 20.743], [7.39, 7.208, 24.097], [0.994, 3.78, 20.437], [4.921, 8.956, 20.811], [8.538, 1.958, 24.525], [10.165, 2.308, 16.842], [8.864, 3.709, 22.712], [7.634, 1.501, 19.94], [2.26, 8.872, 20.559], [3.288, 5.454, 24.522], [0.89, 3.705, 22.519], [0.851, 8.957, 24.478], [1.095, 0.218, 20.399], [9.115, 1.884, 18.754], [8.539, 8.956, 24.525], [3.849, 5.454, 19.21], [6.138, 3.71, 22.512], [3.683, 8.934, 19.092], [3.673, 1.899, 19.184], [1.134, 7.144, 20.423], [7.39, 3.708, 24.098], [3.294, 8.961, 24.521], [6.097, 8.959, 24.466], [4.73, 8.96, 22.992], [10.064, 3.795, 18.837], [9.981, 8.958, 23.003], [3.293, 1.958, 24.521], [8.067, 6.922, 19.466], [3.609, 3.708, 22.704], [7.876, 3.851, 15.762], [4.991, 3.216, 15.621], [0.686, 5.555, 17.196], [3.614, 7.208, 22.712], [2.323, 3.842, 18.78], [4.729, 1.96, 22.991], [7.393, 0.206, 24.098], [0.849, 1.959, 24.48], [9.981, 1.959, 23.004], [2.143, 3.706, 24.102], [6.245, 0.264, 20.414], [8.866, 6.464, 16.438], [8.862, 7.211, 22.707], [6.093, 5.459, 24.469], [2.143, 7.208, 24.102], [6.14, 7.206, 22.51], [0.892, 7.211, 22.518], [2.342, 5.467, 20.675], [3.613, 0.211, 22.705], [10.25, 5.56, 20.683], [7.462, 9.077, 20.649], [2.148, 0.207, 24.103], [7.603, 10.372, 15.271], [6.274, 7.31, 20.426], [2.76, 2.033, 17.196], [0.834, 8.886, 15.78], [4.844, 1.718, 20.803], [0.845, 5.462, 24.47], [6.29, 5.846, 15.408], [8.535, 5.461, 24.521], [4.727, 5.457, 22.994], [1.167, 3.574, 17.051], [6.097, 1.961, 24.465], [5.085, 5.611, 20.777], [10.274, 8.903, 20.892], [9.198, 5.668, 18.358], [10.105, 0.117, 18.921], [8.866, 0.208, 22.712], [0.892, 0.207, 22.522], [6.141, 0.207, 22.512], [8.959, 8.851, 19.309], [9.977, 5.461, 22.997], [4.909, 3.585, 18.475], [8.172, 5.516, 15.045], [3.556, 1.86, 15.573], [4.406, 5.591, 17.058], [2.208, 2.025, 20.555], [2.332, 0.574, 14.828], [1.476, 7.43, 16.867], [4.855, 0.658, 16.005], [4.367, 7.434, 13.624], [4.537, 7.164, 15.589], [6.186, 3.889, 12.178], [5.872, 4.306, 16.927], [7.37, 4.771, 18.059], [2.168, 3.619, 15.292], [10.182, 0.594, 14.73], [7.614, 9.434, 17.993], [7.665, 1.506, 17.238], [2.31, 4.175, 12.7], [4.986, 7.296, 18.894], [5.082, 9.215, 11.799], [5.746, 8.564, 16.168], [1.367, 5.112, 14.088], [8.629, 1.693, 15.42], [5.084, 0.09, 18.678], [2.537, 0.16, 18.917], [6.521, 10.213, 16.685], [10.457, 7.561, 18.519]]}, "structure_after_r2SCAN": {"cell_angstrom": [10.5, 10.5, 30.0], "elements": "O O O O Si O Si O O O O O Si O O Si Si Si O Si Si O O O Si O Si O O Si O O O Si O O O O O Si Si O O Si O O O O O Si Si O O O O O O Si Si O Si O O O Si Si O O Si O O Si O O Hf Hf O O O O O O O O O Hf Hf O Hf O Hf Hf Hf Hf O O Hf O Hf O O O O O O O O Hf Hf O Hf Hf Hf O O O Hf O O O O O O Hf O Hf O O O O O O Hf Hf O O O Hf O O O O Hf Hf O Nb Nb O O O Nb O O Zr O Nb O O O O O O O O O Nb Zr O O Nb O", "tags": "101100001101111010111001000011101101111100010001011101000000111001010010112112121122211212111222212212111212222211222221211211111212212111122212111111111111111111111111111", "positions_angstrom": [[2.26, 6.815, 15.206], [8.443, 6.073, 8.016], [7.006, 2.148, 14.081], [3.657, 7.17, 10.982], [9.724, 2.888, 8.497], [2.887, 0.908, 8.202], [4.263, 3.494, 7.17], [10.034, 6.24, 6.006], [9.584, 8.554, 12.173], [1.265, 9.665, 13.037], [4.219, 4.968, 6.503], [9.589, 6.495, 10.552], [3.513, 1.792, 9.439], [4.943, 5.09, 10.152], [0.699, 6.483, 12.655], [7.697, 0.242, 6.027], [0.227, 9.646, 11.794], [8.454, 5.959, 6.383], [6.306, 1.224, 11.807], [1.957, 3.742, 11.155], [6.237, 5.172, 11.11], [3.634, 6.554, 8.364], [2.22, 6.694, 6.2], [10.18, 0.639, 11.634], [1.938, 1.7, 7.115], [7.77, 4.581, 5.793], [6.352, 8.117, 6.287], [4.83, 7.526, 6.142], [7.563, 4.977, 10.202], [5.674, 10.528, 10.946], [8.56, 2.655, 12.157], [3.028, 2.708, 6.414], [8.915, 8.802, 9.156], [8.905, 5.508, 9.465], [8.655, 2.882, 7.31], [9.232, 1.968, 9.713], [8.635, 6.29, 13.11], [2.644, 2.335, 10.697], [0.812, 9.166, 10.335], [9.761, 2.129, 11.24], [7.491, 9.409, 8.67], [9.236, 10.458, 5.584], [0.541, 7.594, 8.101], [1.011, 10.444, 14.464], [6.641, 9.567, 5.555], [3.904, 3.24, 8.762], [10.012, 4.357, 9.132], [6.794, 9.88, 10.012], [6.643, 8.289, 7.87], [3.592, 5.956, 9.884], [6.983, 2.495, 12.541], [10.662, 4.874, 14.794], [7.672, 0.173, 7.661], [6.106, 6.66, 11.8], [0.144, 10.117, 7.868], [0.609, 8.67, 5.7], [5.844, 3.1, 6.999], [0.024, 8.908, 8.949], [0.727, 7.261, 6.5], [7.322, 1.73, 5.475], [9.73, 6.942, 12.102], [0.415, 3.265, 11.384], [2.288, 4.988, 10.136], [1.306, 0.767, 5.943], [0.179, 10.134, 6.238], [4.814, 7.673, 12.034], [0.671, 2.4, 7.916], [2.337, 7.49, 18.529], [3.73, 6.478, 6.767], [7.495, 7.1, 5.741], [4.588, 0.765, 10.018], [7.357, 3.101, 6.381], [3.15, 8.705, 16.681], [10.137, 2.401, 20.478], [7.276, 7.617, 23.828], [0.936, 4.15, 20.166], [4.854, 9.375, 20.521], [8.424, 2.367, 24.256], [10.194, 2.595, 16.603], [8.75, 4.119, 22.443], [7.502, 2.02, 19.734], [2.168, 9.28, 20.338], [3.174, 5.864, 24.254], [0.777, 4.114, 22.25], [0.738, 9.367, 24.209], [0.935, 0.624, 20.14], [8.978, 2.334, 18.535], [8.426, 9.365, 24.256], [3.734, 5.853, 19.018], [6.025, 4.119, 22.244], [3.572, 9.38, 18.853], [3.564, 2.265, 18.988], [1.032, 7.579, 20.18], [7.277, 4.117, 23.83], [3.18, 9.371, 24.253], [5.984, 9.369, 24.198], [4.616, 9.369, 22.723], [10.062, 4.148, 18.557], [9.868, 9.368, 22.734], [3.179, 2.368, 24.252], [7.902, 7.347, 19.089], [3.496, 4.117, 22.435], [8.227, 4.076, 15.198], [5.121, 3.486, 15.599], [0.706, 5.957, 17.136], [3.5, 7.618, 22.443], [2.276, 4.186, 18.514], [4.616, 2.369, 22.723], [7.28, 0.616, 23.83], [0.735, 2.369, 24.211], [9.867, 2.368, 22.735], [2.029, 4.116, 23.833], [6.202, 0.635, 20.104], [8.945, 6.783, 16.241], [8.749, 7.62, 22.438], [5.979, 5.868, 24.2], [2.029, 7.617, 23.834], [6.026, 7.616, 22.242], [0.778, 7.62, 22.249], [2.213, 5.86, 20.431], [3.499, 0.62, 22.436], [10.118, 5.987, 20.332], [7.436, 9.422, 20.59], [2.034, 0.617, 23.835], [7.872, 10.481, 15.413], [6.172, 7.731, 20.173], [2.733, 2.312, 16.964], [0.805, 9.264, 15.634], [4.765, 2.072, 20.559], [0.732, 5.872, 24.202], [6.297, 6.113, 15.384], [8.422, 5.87, 24.253], [4.613, 5.867, 22.725], [1.115, 3.959, 16.736], [5.983, 2.37, 24.197], [4.993, 6.03, 20.538], [10.166, 9.304, 20.625], [9.203, 6.044, 18.184], [9.891, 0.518, 18.687], [8.752, 0.617, 22.444], [0.778, 0.616, 22.254], [6.027, 0.617, 22.244], [8.802, 9.261, 19.124], [9.863, 5.871, 22.729], [4.862, 3.996, 18.419], [8.139, 5.822, 14.904], [3.542, 2.184, 15.369], [4.311, 5.904, 16.913], [2.097, 2.411, 20.353], [2.354, 0.893, 14.62], [1.413, 7.803, 16.735], [4.892, 0.977, 15.754], [4.37, 7.504, 13.582], [4.534, 7.5, 15.573], [6.247, 3.916, 12.16], [5.792, 4.607, 16.871], [7.516, 4.937, 17.706], [2.474, 3.972, 15.155], [10.243, 0.912, 14.408], [7.176, 10.123, 18.25], [7.584, 1.95, 16.985], [2.464, 4.286, 12.598], [4.872, 7.692, 18.646], [5.094, 9.265, 11.79], [5.792, 8.905, 16.092], [1.634, 5.427, 13.948], [8.678, 1.921, 15.212], [4.843, 0.588, 18.44], [2.33, 0.552, 18.682], [6.474, 10.619, 16.538], [10.376, 8.023, 18.297]]}, "run_times": ["melt and quench of 2 cells with the learned potential PET-MAD, 64 runs (171 atoms): 4,089 to 6,558 s each on 4 vCPUs (AMD EPYC).", "r²SCAN relaxation, 128 runs (171 atoms): 105 to 1,025 s each on 16 vCPUs (AMD EPYC, Intel Xeon).", "HSE06 single point, 4 runs (171 atoms): 503 to 756 s each on 16 vCPUs (AMD EPYC)."]}